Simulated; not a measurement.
{"formula": "MgNi3Ga2", "space_group": "P6_3/mmc", "property": "orbital make-up of the electronic states", "method": {"name": "r²SCAN, with Löwdin's projections of the states", "program": "our DFT code", "known_error": "In our tests on 61 crystals, our DFT code and VASP agreed within 0.05 eV on a centre and 1 point on a share nine times in ten, but another choice of orbitals often changes a share by 10 to 60% of itself, and typically moves a centre by 0.1 eV, or by 0.3 for an early metal's d and 0.7 for a metal's p."}, "notes": ["Our DFT code projects the states on free atoms' orbitals, made orthogonal by Löwdin's method, and our own script averages over energy, so counts and shares are approximate.", "A shell's centre is the mean energy of the middle 80% of its filled states, over all its element's atoms, and its marks are the means around their 10% and 90% points. Its count includes its share of the bonds, so a formally empty shell has one too.", "Energies are from the Fermi level, and states are counted down to −12 eV, or −17 for Ga 4s and Ga 4p. A shell may have gaps between its marks, so its centre is a mean and needn't be a level. Weight in a distant band can pull a mark far out, and the centre too.", "Densities of states are of both spins, and are converged to about 5%, except beside narrow peaks and in dips. Those at the Fermi level are averaged over about 0.1 eV, so beside a steep edge they take in its tail.", "The rest of the states lies in shells that aren't named, such as most elements' outer s, or in no orbital, as between the atoms. Most metals' empty p shells aren't projected on, so their neighbours' counts and shares take in part of that weight."], "structure": {"cell": {"a": 4.038, "c": 10.96}, "sites": [["Mg", "2b", 0, 0, 0.25], ["Ni", "2a", 0, 0, 0], ["Ni", "4f", "1/3", "2/3", 0.1293], ["Ga", "4f", "1/3", "2/3", 0.5921]], "relaxed_in": "r²SCAN", "starting_structure": "a calculated one from the Alexandria database"}, "values": {"filled_shells": {"Ni 3d": {"electrons_per_atom": 8.9, "centre_eV": -1.87, "lower_mark_eV": -3.3, "upper_mark_eV": -0.9}, "Ga 4s": {"electrons_per_atom": 1.3, "centre_eV": -7.02, "lower_mark_eV": -9.8, "upper_mark_eV": -2.8}, "Ga 4p": {"electrons_per_atom": 2.6, "centre_eV": -3.73, "lower_mark_eV": -7.5, "upper_mark_eV": -0.9}}, "states_at_the_fermi_level_per_eV_per_atom": 0.34, "mean_states_per_eV_per_atom_in_ranges_from_the_fermi_level": {"−1.5 to 0 eV": 1.26, "−0.3 to 0 eV": 0.42, "0 to 0.3 eV": 0.31, "0 to 1.5 eV": 0.3}, "shares_at_the_fermi_level_percent": {"Ni 3d": 57, "Ga 4p": 28, "Ga 4s": 4, "the rest": 12}, "states_at_the_fermi_level_per_eV_per_atom_of_its_element": {"Ni 3d": 0.39, "Ga 4s": 0.036, "Ga 4p": 0.29}}, "ground_state": {"method": "r²SCAN", "program": "our DFT code", "energy_above_hull_meV_per_atom": 6, "magnetic_order": "none"}, "notes_on_the_results": {"notes": ["Within 1.5 eV of the Fermi level the density of states, per eV and atom and averaged over about 0.1 eV, is highest (2.56) at −1.15 eV. It stays above half of that from −2.73 to −0.93 eV, which reaches beyond those 1.5 eV. Within 1.5 eV of the Fermi level it is lowest (0.25) at +0.70 eV."]}, "run_times": {"this_property": ["Our DFT code, r²SCAN single point with density of states (12 atoms, 400 k-points, 2,166-point k-mesh for the density of states): 18 s on 16 vCPUs (AMD EPYC)."]}}